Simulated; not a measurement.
{"formula": "Fe(OH)Cl", "space_group": "P2_1/c", "property": "altermagnetism and spin splitting", "method": {"name": "r²SCAN+U+rVV10 (U = 2.5 eV on Fe)", "program": "dft", "known_error": "Its classing of a given order agreed with a second analysis for all 137 antiferromagnets in our tests, so it is as sure as the calculated order and structure."}, "notes": ["The remaining notes are on the crystal's structure and ground state.", "In our tests on oxides, the gap in r²SCAN with a U missed measured ones by 0.5 eV on average, and was about as often too wide as too narrow.", "r²SCAN+U+rVV10 can choose the wrong magnetic order, or give one to a crystal that really has none."], "caution": "Some of these results are doubtful; see the notes after them.", "values": {"is_altermagnet": false, "largest_spin_moment_within_a_sphere_μB": 3.41, "best_other_order_less_best_altermagnet_meV_per_magnetic_atom": -0.3}, "structure": {"cell": {"a": 5.971, "b": 6.638, "c": 5.911, "beta": 109.81}, "sites": [["Fe", "4e", 0.0116, 0.1302, 0.2343], ["O", "4e", 0.146, 0.6349, 0.654], ["H", "4e", 0.3192, 0.6388, 0.7119], ["Cl", "4e", 0.2877, 0.1029, 0.673]], "relaxed_in": "r²SCAN+U+rVV10 (U = 2.5 eV on Fe)", "starting_structure": "a guess, made by putting other elements into another crystal's structure, and relaxing or resizing it with learned potentials"}, "ground_state": {"method": "r²SCAN+U+rVV10", "program": "dft", "energy_above_hull_meV_per_atom": 0, "magnetic_order": "antiferromagnetic"}, "notes_on_the_results": {"notes": ["In the calculated order, spins are parallel out to 3.23 Å, and opposed in all of the Fe–Fe pairs at 3.33 Å and in all at 3.36 Å. The real crystal's pattern can be another.", "It isn't an altermagnet, since a translation takes one spin's atoms to the other's, which makes the two spins' bands the same at every k-point. Of the orders that were searched, the best altermagnet lies within 0.5 meV per Fe of it, which is too close to rank. That compares the best order of each sort on the structure and k-points of the search's rougher runs, and so leaves out what each gains by relaxing. The two oppose about the same shares of the near pairs of spins, so a list of orders by those shares may show them as one."]}}